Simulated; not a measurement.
{"formula": "ThFeAsN", "space_group": "P4/nmm", "property": "band gap", "method": {"name": "HSE06, without phonons or spin–orbit coupling, but for the values that name the coupling", "program": "dft", "known_error": "In our tests on 44 magnetic insulators of 3d metals, HSE06 missed the measured gap, mostly an edge of absorption, by 0.7 eV on average, and was usually too wide."}, "notes": ["Whether the gap is direct is judged in the zone of the magnetic cell, which is twice as large as the crystal's primitive cell and folds its bands.", "HSE06 can open a false gap in a magnetic chalcogenide, pnictide or intermetallic compound of V, Cr, Fe, Co or Ni that is really a metal, or make a real gap far too wide: in one of our tests three times the measured one.", "That is with the moments along c, and is only an estimate, since a magnet's band edges may be other states in the two methods.", "The remaining notes are on the crystal's structure and ground state.", "In square sheets of Fe in tetrahedra, r²SCAN gives moments that are too large, and often a gap. Real crystals with such sheets are mostly metals, with smaller moments or, as in FeSe and LiFeAs, no magnetic order.", "r²SCAN can choose the wrong magnetic order, or give one to a crystal that really has none."], "caution": "The crystal's structure or ground state is in some doubt; see the notes after the results.", "values": {"band_gap_eV": 1.02, "gap_type": "direct", "least_direct_gap_eV": 1.02, "band_gap_with_spin_orbit_eV": 1.02}, "structure": {"origin_choice": 2, "cell": {"a": 4.059, "c": 8.803}, "sites": [["Th", "2c", 0.25, 0.25, 0.3683], ["Fe", "2a", 0.75, 0.25, 0], ["As", "2c", 0.25, 0.25, 0.8445], ["N", "2b", 0.75, 0.25, 0.5]], "relaxed_in": "r²SCAN", "starting_structure": "a calculated one from the Open Quantum Materials Database"}, "ground_state": {"method": "r²SCAN", "program": "dft", "energy_above_hull_meV_per_atom": 0, "band_gap_eV": 0.29, "band_gap_with_spin_orbit_eV": 0.28, "magnetic_order": "antiferromagnetic"}, "notes_on_the_results": {"notes": ["Spin–orbit coupling doesn't change the gap in r²SCAN on this structure, and so is taken not to change HSE06's.", "The remaining notes are on the crystal's structure and ground state.", "In its magnetic order, a distortion strains the crystal by up to 0.8%, which is averaged out in the structure that is given."]}, "run_times": {"this_property": ["HSE06 single point with band energies (16 atoms, 32 k-points, bands at 5 k-points, spin-polarised): 83 s on 16 vCPUs (AMD EPYC)."]}}